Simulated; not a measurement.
{"formula": "CuZn2GaTe4", "space_group": "I-42m", "property": "Pockels effect", "method": {"name": "r²SCAN perturbation theory for χ⁽²⁾, the Raman tensors and the Born charges, and r²SCAN+rVV10 finite displacements for the vibrations at Γ, in a clamped cell at 0 K and at low optical frequency", "program": "The DFT code, with our own scripts for combining those by Veithen, Gonze and Ghosez's formula", "known_error": "In our tests on three crystals whose gaps in r²SCAN are under 1.5 eV, CdSe's r was 0.9 times the measured one, GaAs's 1.4 times, and CuCl's had the wrong sign."}, "notes": ["r is in Voigt's notation, with x, y and z along a, b and c. Symmetry gives the entries that aren't listed, and all change sign in the inverted crystal.", "Each largest value is over all polarisations of the light and directions of the field. The field's sense, which isn't given, is the one that makes r positive, and its parts' signs follow that.", "A field E changes the refractive index n by −n³rE/2.", "The values leave out spin–orbit coupling.", "The remaining notes are on the crystal's structure and ground state.", "r²SCAN+rVV10 puts Cu's and Ag's filled d levels too high, so such a compound's gap is typically 0.6 to 1.1 eV too narrow, and can close.", "With spin–orbit coupling a gap in r²SCAN+rVV10 is usually too narrow, so it needn't be nearer the real one than the gap without."], "caution": "Some of these results are doubtful; see the notes after them.", "structure": {"cell": {"a": 6.043, "c": 12.049}, "sites": [["Cu", "2a", 0, 0, 0], ["Zn", "4d", 0, 0.5, 0.25], ["Ga", "2b", 0, 0, 0.5], ["Te", "8i", 0.245, 0.245, 0.1228]], "relaxed_in": "r²SCAN+rVV10", "starting_structure": "a calculated one from the Materials Project"}, "values": {"largest_r_pm_per_V": 5.08, "largest_n3r_pm_per_V": 147, "largest_n3r_over_the_permittivity_along_the_field_pm_per_V": 12.7, "of_the_largest_r": {"light_polarised": "at θ = 55° from z and φ = 45° from x", "field": "at θ = 54° from z and φ = 45° from x", "electrons_part_pm_per_V": 4.94, "ions_part_pm_per_V": 0.15, "clamped_permittivity_along_the_field": 11.5, "vibrations_that_give_most": [{"frequency_cm-1": 180, "part_pm_per_V": 0.12, "kinetic_energy": "49% on Zn and 41% on Te"}, {"frequency_cm-1": 205, "part_pm_per_V": -0.12, "kinetic_energy": "65% on Ga and 31% on Te"}, {"frequency_cm-1": 78, "part_pm_per_V": 0.11, "kinetic_energy": "49% on Te, 30% on Cu and 21% on Ga"}]}, "r_pm_per_V": {"r63": -4.47, "r41": -4.37}, "electrons_parts_pm_per_V": {"r63": -4.22, "r41": -4.3}, "ions_parts_pm_per_V": {"r63": -0.25, "r41": -0.07}, "refractive_indices_for_light_polarised": {"across c": 3.077, "along c": 3.047}}, "ground_state": {"method": "r²SCAN+rVV10", "program": "dft", "energy_above_hull_meV_per_atom": 5, "magnetic_order": "none"}, "notes_on_the_results": {"notes": ["The electrons' response keeps r²SCAN's own gap, which is about 1.2 eV on its k-mesh, though a mesh can miss the band edges. The cell is clamped, as above its acoustic resonances, so the part that a piezoelectric strain adds is left out.", "The product n³r is largest for about the same light and field as r.", "The ratio of n³r to the clamped permittivity along the field is largest for about the same light and field as r.", "The k-points, the basis and the real-space grids leave an error of up to about 16% of the largest entry of χ⁽²⁾ or of the Raman tensors. That is the program's own bound, whose part from the k-points was 2 to 25 times the true error in our tests. Where copper's 3d shell is filled, it lies too high in r²SCAN, which tends to make the gap far too narrow, so the electrons' response may be several times too large."]}, "run_times": {"this_property": ["r²SCAN DFPT Raman tensors and χ⁽²⁾ with their ground state, 2 runs (8 atoms, 640-point k-mesh for the field's response in a reduced basis): 39 min (4×4×4 k-mesh) and 39 min (5×5×5 k-mesh) on 16 vCPUs (AMD EPYC).", "r²SCAN+rVV10 finite-difference Γ-point phonons with their ground state (8 atoms, 5×5×5 k-mesh): 2.3 min on 16 vCPUs (AMD EPYC).", "r²SCAN DFPT permittivity and Born charges with their ground state (8 atoms, 5×5×5 k-mesh, 10×10×10 k-mesh for the field's response in a reduced basis): 2.4 min on 16 vCPUs (AMD EPYC).", "Together these used 22 vCPU-hours."]}}